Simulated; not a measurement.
{"formula": "La4Rh3", "space_group": "I-43d", "property": "electric field gradients and quadrupole couplings", "method": {"name": "r²SCAN", "program": "dft", "known_error": "In our tests on 74 crystals, 83 quadrupole couplings of various elements lay typically 10% from the measured ones, and within 25% four times in five, though small ones can be far off."}, "notes": ["The gradients are for atoms at rest. Vzz is the tensor's principal value of largest size. A coupling is the size of eQVzz/h, for the isotope's tabulated quadrupole moment Q (Stone, IAEA, INDC(NDS)-0833, 2021)."], "caution": "Some of these results are doubtful; see the notes after them.", "values": {"sites": {"La": {"Vzz_1e21_V_per_m2": -4.95, "asymmetry": 0.0, "Vzz_axis": "along ⟨111⟩", "isotope": "139La", "quadrupole_coupling_size_MHz": 24.7, "highest_NQR_line_MHz": 5.28}, "Rh": {"Vzz_1e21_V_per_m2": -12.1, "asymmetry": 0.0}}}, "structure": {"cell": {"a": 8.989}, "sites": [["La", "16c", 0.0535, 0.0535, 0.0535], ["Rh", "12a", 0.375, 0, 0.25]], "relaxed_in": "r²SCAN", "starting_structure": "a measured one from the Crystallography Open Database"}, "ground_state": {"method": "r²SCAN", "program": "dft", "energy_above_hull_meV_per_atom": 0, "magnetic_order": "none"}, "notes_on_the_results": {"notes": ["Among the atoms of La, Vzz lies along 4 different directions.", "At Rh, a coarser mesh of k-points may change the gradient by up to a quarter, or by 0.04 × 10²¹ V/m² where it is small."]}, "run_times": {"this_property": ["r²SCAN single point with electric field gradients, 2 runs (14 atoms): 31 s (7×7×7 k-mesh) and 40 s (8×8×8 k-mesh) on 4 vCPUs (AMD EPYC)."]}}